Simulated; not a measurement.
{"formula": "Y2Ru3Si", "space_group": "R-3m", "property": "relaxed structure and formation energy", "method": {"name": "r²SCAN", "program": "dft", "known_error": "On alloys and other crystals with few anions or none in our tests, it missed measured formation enthalpies by 0.05 eV per atom and volumes by 1.5% on average. Its competing phases and elements may have used any of our builds. Put on one zero, their energies agreed within 0.13 meV per atom in nine of ten, but about one magnetic run in fifty ended in another state."}, "notes": ["A learned potential took the relaxation's first steps, and DFT finished it. No distortion of lower symmetry was looked for, except any that an order of spins or orbitals brings, so the crystal may be unstable against one.", "The hull is built from a list of measured and predicted phases of these elements, in the same method. Most of those were relaxed by a learned potential and then loosely by DFT, which in a few left the potential's cell as it was.", "In our tests the cohesive energies of 22 transition metals missed by 0.4 eV per atom on average, and a compound carries its elements' errors in proportion.", "The states at the Fermi level are averaged over about 0.1 eV.", "The formation energy is relative to hcp Y (ferromagnetic in r²SCAN, unlike the real metal; the moments lower that metal by about 40 meV per Y atom), hcp Ru and diamond Si.", "Our list of phases has no other structure of this formula, so none was compared.", "The calculation leaves out spin–orbit coupling, which is strong on Ru, and can change or remove the moments, and with them the order and any gap.", "r²SCAN can give a metal moments that are too large, or that the real one lacks, and can choose the wrong order."], "caution": "Some of these results are doubtful; see the notes after them.", "structure": {"cell": {"a": 5.481, "c": 11.969}, "sites": [["Y", "6c", 0, 0, 0.3721], ["Ru", "9d", 0.5, 0, 0.5], ["Si", "3a", 0, 0, 0]], "relaxed_in": "r²SCAN", "before_relaxation": {"source": "a calculated one from the Alexandria database", "space_group": "R-3m", "cell": {"a": 5.544, "c": 11.867}, "sites": [["Y", "6c", 0, 0, 0.3713], ["Ru", "9d", 0.5, 0, 0.5], ["Si", "3a", 0, 0, 0]]}}, "values": {"formation_energy_eV_per_atom": -0.541, "energy_above_hull_meV_per_atom": 58, "cohesive_energy_eV_per_atom": 5.84, "band_gap_eV": 0.0, "states_at_fermi_level_per_eV_per_atom": 0.81, "unenhanced_sommerfeld_coefficient_mJ_per_K2_per_mol_of_atoms": 1.9, "density_g_per_cm3": 8.14, "volume_Å3_per_atom": 17.3, "magnetic_order": "antiferromagnetic", "kind_of_order_is_decided_in_this_method": false, "net_moment_μB_per_formula_unit": 0.0, "dimensions_of_bonding": 3, "is_polar": false, "nearest_neighbours_Å": {"Ru–Si": 2.55, "Y–Ru": 2.92}, "neighbours": {"Y": "9 Ru (3 at 2.92 and 6 at 3.14 Å), 4 Y (1 at 3.06 and 3 at 3.30 Å) and 3 Si at 3.20 Å", "Ru": "2 Si at 2.55 Å, 4 Ru at 2.74 Å and 6 Y (2 at 2.92 and 4 at 3.14 Å)", "Si": "6 Ru at 2.55 Å and 6 Y at 3.20 Å [icosahedron]"}, "lowest_mixture_of_other_formulas": [{"formula": "YRu2", "space_group": "P6_3/mmc", "share_of_atoms": 0.5, "formation_energy_eV_per_atom": -0.314, "structure_is_from": "the Materials Project"}, {"formula": "YRuSi", "space_group": "P4/nmm", "share_of_atoms": 0.5, "formation_energy_eV_per_atom": -0.886, "structure_is_by_analogy": true}], "energy_above_that_mixture_meV_per_atom": 58}, "notes_on_the_results": {"notes": ["The magnetic order is undecided, since the lowest states are too close to rank with confidence."]}, "run_times": {"relaxation_and_ground_state": ["The learned potential PET-MAD, first guess at the structure, which DFT may not use (6 atoms): 13 s on 4 vCPUs (AMD EPYC).", "r²SCAN single point, 8 runs: from 7 s (6 atoms, 108 k-points, spin-polarised) to 22 s (6 atoms, 1,024 k-points, spin-polarised) on 4 vCPUs (AMD EPYC), summing to 98 s.", "r²SCAN single point, 2 runs (12 atoms, spin-polarised): 12 s (512 k-points) and 17 s (242 k-points, light settings) on 16 vCPUs (AMD EPYC).", "r²SCAN relaxation, 2 runs (spin-polarised): 9 s (6 atoms, 432 k-points, 4 steps) and 44 s (12 atoms, 512 k-points, 9 steps) on 16 vCPUs (AMD EPYC).", "r²SCAN relaxation (6 atoms, 432 k-points, 6 steps): 9 s on 4 vCPUs (AMD EPYC).", "r²SCAN single point, 4 runs (12 atoms, 256 k-points, spin-polarised, light settings): 28 to 61 s each on 16 vCPUs (AMD EPYC), summing to 2.9 min.", "r²SCAN relaxation, 4 runs (12 atoms, spin-polarised): from 2.1 min (192 k-points, 8 steps) to 2.6 min (200 k-points, 7 steps) on 16 vCPUs (AMD EPYC), summing to 9.2 min.", "r²SCAN single point with band energies (12 atoms, 512 k-points, bands at 150 k-points, spin-polarised): 33 s on 16 vCPUs (AMD EPYC).", "Together these used 3.9 vCPU-hours."]}}